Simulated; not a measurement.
{"formula": "LaRhAl2", "space_group": "Cmcm", "property": "orbital make-up of the electronic states", "method": {"name": "r²SCAN, with Löwdin's projections of the states", "program": "our DFT code", "known_error": "In our tests on 61 crystals, our DFT code and VASP agreed within 0.05 eV on a centre and 1 point on a share nine times in ten, but another choice of orbitals often changes a share by 10 to 60% of itself, and typically moves a centre by 0.1 eV, or by 0.3 for an early metal's d and 0.7 for a metal's p."}, "notes": ["Our DFT code projects the states on free atoms' orbitals, made orthogonal by Löwdin's method, and our own script averages over energy, so counts and shares are approximate.", "A shell's centre is the mean energy of the middle 80% of its filled states, over all its element's atoms, and its marks are the means around their 10% and 90% points. Its count includes its share of the bonds, so a formally empty shell has one too.", "Energies are from the Fermi level, and states are counted down to −12 eV, or −17 for La 5d and Al 3p. A shell may have gaps between its marks, so its centre is a mean and needn't be a level. Weight in a distant band can pull a mark far out, and the centre too.", "Densities of states are of both spins, and are converged to about 5%, except beside narrow peaks and in dips. Those at the Fermi level are averaged over about 0.1 eV, so beside a steep edge they take in its tail.", "The rest of the states lies in shells that aren't named, such as most elements' outer s, or in no orbital, as between the atoms. Most metals' empty p shells aren't projected on, so their neighbours' counts and shares take in part of that weight.", "The d shell of La is wide enough to take in part of the neighbours' states, so its weight in the filled states and at the Fermi level can be too high.", "The f shell of La is empty in the free atom, so its count is mixed in from other states, and its weight in the filled states and at the Fermi level depends much on the projection."], "values": {"filled_shells": {"La 5d": {"electrons_per_atom": 2.1, "centre_eV": -2.56, "lower_mark_eV": -5.9, "upper_mark_eV": -0.5}, "La 4f": {"electrons_per_atom": 0.2, "centre_eV": -1.82, "lower_mark_eV": -4.1, "upper_mark_eV": -0.4}, "Rh 4d": {"electrons_per_atom": 8.4, "centre_eV": -2.97, "lower_mark_eV": -4.5, "upper_mark_eV": -1.5}, "Al 3p": {"electrons_per_atom": 2.0, "centre_eV": -2.84, "lower_mark_eV": -6.1, "upper_mark_eV": -0.6}}, "states_at_the_fermi_level_per_eV_per_atom": 0.52, "mean_states_per_eV_per_atom_in_ranges_from_the_fermi_level": {"−1.5 to 0 eV": 0.53, "−0.3 to 0 eV": 0.4, "0 to 0.3 eV": 0.71, "0 to 1.5 eV": 0.59}, "shares_at_the_fermi_level_percent": {"Al 3p": 35, "La 5d": 35, "Rh 4d": 14, "La 4f": 3, "the rest": 13}, "states_at_the_fermi_level_per_eV_per_atom_of_its_element": {"La 5d": 0.72, "La 4f": 0.066, "Rh 4d": 0.29, "Al 3p": 0.36}}, "structure": {"cell": {"a": 4.276, "b": 10.609, "c": 7.291}, "sites": [["La", "4c", 0, 0.0529, 0.25], ["Rh", "4c", 0, 0.7894, 0.25], ["Al", "8f", 0, 0.3282, 0.0576]], "relaxed_in": "r²SCAN", "starting_structure": "a calculated one from the Alexandria database"}, "ground_state": {"method": "r²SCAN", "program": "our DFT code", "energy_above_hull_meV_per_atom": 0, "magnetic_order": "none"}, "notes_on_the_results": {"notes": ["Within 1.5 eV of the Fermi level the density of states, per eV and atom and averaged over about 0.1 eV, is highest (0.84) at +1.25 eV. Within 1.5 eV of the Fermi level it is lowest (0.27) at +0.80 eV."]}, "run_times": {"this_property": ["Our DFT code, r²SCAN single point with density of states (8 atoms, 405 k-points, 2,601-point k-mesh for the density of states): 23 s on 16 vCPUs (AMD EPYC)."]}}